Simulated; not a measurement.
{"material": "amorphous Al₅₈La₃₆B₆ oxynitride with 39% N", "family": "silicate glasses and oxynitrides", "design": {"base": "Al", "second": "La", "second_percent": 36, "third": "B", "third_percent": 6, "fourth": null, "fourth_percent": 0, "nitrogen": 39}, "nominal_atomic_percent": {"Al": 25.72, "B": 2.66, "La": 15.96, "N": 21.71, "O": 33.95}, "method": "One cell of this glass, which learned potentials quenched from the melt and DFT then relaxed. One cell's values scatter about the glass's. Springs kept the hot anions from pairing. So fast a quench leaves more disorder than a real glass has, and the composition may really crystallise or unmix. VASP then calculated the cells in r²SCAN+rVV10 at one k-point, without spin. A cell counts as relaxed if no force is over 0.15 eV/Å. A learned potential proposes how the ions follow a strain or a field, and directions in which it slides are pinned. That can leave one cell's modulus a fifth too high. The moduli are Voigt's averages, an upper bound. Neighbours are counted within 1.32 times the cation's usual distance to its three nearest anions, and their means are over the cations. The mean bond length averages each kind of bond's median. The formation energy is from the elements' crystals and molecules, whose runs had their own cutoff and k-meshes, with no correction. The electrons' responses are plain r²SCAN's. The spectrum is of independent electrons on a finer mesh, with the empty bands raised by HSE06's shift. Tauc's line is fitted where α is 30,000 to 200,000 per cm, and no gap is given where it ends well below the cells' lowest transitions. The index is at 633 nm, from ε∞ in a finite field, with that spectrum's dispersion.", "check_against_measurements": {"summary": "Against measurements on dense films and bulk glasses of oxides and oxynitrides, this method's mean error, and its root-mean-square error in a change, were: density 1% low and 5% (45 cases); Young's modulus 18% low and 21% (29 cases); index 1% high and 3% (34 cases); dielectric constant κ 3% low and 37% (76 cases); Tauc gap 13% low and 23% (31 cases, and 1 with no value). Over amorphous materials of all sorts, they were 1% high and 2% for 50 bond lengths, and 1% high and 13% for 53 coordination numbers. No formation energy or thermal conductivity was compared.", "properties": {"density": {"bar": "met", "least_change_taken_as_resolved": "12%"}, "Young's modulus": {"bar": "missed, with an error in a change of 21% (23% among films), against a bar of 11% and 64% for predicting no change", "least_change_taken_as_resolved": "26%"}, "refractive index": {"bar": "missed, with an error in a change of 4.1% among films, against a bar of 3.5% and 19% for predicting no change", "least_change_taken_as_resolved": "7%"}, "dielectric constant κ": {"bar": "missed, with an error in a change of 37% (45% among films), against a bar of 15% and 90% for predicting no change", "least_change_taken_as_resolved": "57%"}, "Tauc gap": {"bar": "missed, with an error in a change of 23%, against a bar of 9% and 39% for predicting no change", "least_change_taken_as_resolved": "26%"}, "mean bond length": {"bar": "missed, with an error in a change of 2.7% among films, against a bar of 2% and 22% for predicting no change", "least_change_taken_as_resolved": "4%"}, "mean coordination number": {"bar": "missed, with an error in a change of 13% (15% among films), against a bar of 10% and 69% for predicting no change", "least_change_taken_as_resolved": "17%"}}}, "caution": "Some of these results are doubtful; see the notes after them.", "atoms_in_the_cell": {"Al": 25, "B": 2, "La": 16, "N": 21, "O": 33}, "density_g_per_cm3": 4.546, "youngs_modulus_gpa": 102.461, "mean_coordination": 4.744, "mean_bond_length_angstrom": 2.145, "formation_energy_ev_per_atom": -2.586, "static_dielectric_constant": 15.701, "refractive_index": 2.038, "tauc_gap_ev": 4.114, "bulk_modulus_gpa": 80.526, "shear_modulus_gpa": 39.777, "electronic_dielectric_constant": 3.997, "hse06_gap_between_levels_at_gamma_ev": 3.744, "failures": [], "structure_from_the_learned_potential": {"cubic_cell_side_angstrom": 11.109, "positions_angstrom": {"Al": [[6.352, 7.685, 9.991], [7.687, 9.546, 0.547], [5.926, 0.548, 10.759], [7.936, 2.888, 3.316], [0.942, 2.259, 5.977], [8.656, 0.223, 2.08], [11.001, 7.712, 3.938], [10.68, 5.467, 9.931], [5.386, 7.759, 5.017], [2.459, 3.282, 3.204], [3.945, 5.697, 0.572], [1.108, 7.947, 9.055], [5.313, 3.62, 0.358], [5.033, 4.603, 3.444], [8.649, 0.4, 9.599], [1.997, 9.673, 2.721], [5.607, 1.7, 2.652], [5.141, 5.621, 9.225], [1.869, 4.179, 0.461], [0.542, 10.269, 5.51], [0.661, 1.387, 2.826], [3.111, 9.052, 6.817], [1.07, 7.037, 0.997], [5.189, 9.735, 2.36], [9.468, 0.967, 4.8]], "B": [[7.641, 4.509, 9.977], [6.218, 7.903, 7.723]], "La": [[1.793, 5.349, 7.052], [4.313, 2.547, 8.389], [10.011, 2.838, 0.559], [3.465, 0.826, 4.966], [8.871, 2.918, 7.371], [3.768, 9.22, 10.262], [9.052, 8.064, 8.486], [8.521, 6.284, 1.45], [8.14, 8.932, 4.492], [2.935, 1.277, 0.634], [6.342, 5.063, 6.42], [6.497, 10.753, 7.26], [0.033, 9.886, 0.433], [2.827, 6.771, 3.609], [0.774, 0.415, 8.36], [10.071, 4.763, 4.539]], "N": [[3.598, 3.871, 10.841], [5.839, 8.935, 8.689], [8.848, 4.092, 2.296], [5.898, 10.064, 0.631], [6.318, 4.281, 10.061], [10.011, 0.953, 3.003], [0.222, 6.428, 8.53], [8.848, 11.077, 0.244], [1.426, 0.027, 1.865], [2.384, 2.053, 7.156], [3.319, 4.615, 4.089], [1.511, 2.145, 4.274], [10.837, 0.781, 6.045], [8.952, 4.676, 9.976], [4.79, 6.85, 10.582], [6.622, 8.168, 6.327], [2.306, 5.779, 1.321], [0.855, 8.19, 2.448], [7.99, 7.972, 10.753], [1.227, 2.925, 1.685], [6.508, 6.586, 8.359]], "O": [[0.564, 4.086, 10.372], [5.597, 6.077, 4.347], [7.399, 1.359, 2.575], [1.611, 8.066, 10.779], [0.792, 6.45, 4.871], [2.729, 8.092, 8.297], [5.094, 0.133, 3.289], [8.304, 9.562, 2.253], [5.857, 8.623, 3.566], [0.108, 3.782, 6.436], [3.88, 2.292, 2.703], [9.453, 6.92, 3.538], [8.108, 11.034, 5.31], [1.975, 10.148, 4.419], [4.383, 0.601, 9.888], [10.95, 9.195, 9.169], [5.641, 1.948, 0.806], [5.246, 4.913, 1.66], [8.6, 4.976, 6.344], [9.865, 1.642, 9.239], [4.214, 10.437, 6.637], [3.716, 7.839, 5.632], [10.516, 9.038, 4.984], [8.781, 2.644, 4.889], [4.161, 4.916, 7.931], [6.443, 2.837, 7.13], [6.992, 0.995, 9.43], [6.174, 3.239, 3.661], [8.609, 10.278, 8.322], [10.626, 6.372, 0.407], [1.802, 10.872, 10.291], [1.489, 9.796, 6.898], [3.548, 9.103, 2.084]]}}, "structure_relaxed_by_dft": {"cubic_cell_side_angstrom": 11.097, "positions_angstrom": {"Al": [[6.347, 7.676, 9.98], [7.683, 9.53, 0.559], [5.924, 0.545, 10.746], [7.932, 2.875, 3.32], [0.932, 2.255, 5.976], [8.65, 0.222, 2.086], [10.98, 7.701, 3.913], [10.67, 5.45, 9.927], [5.388, 7.76, 5.006], [2.458, 3.294, 3.2], [3.936, 5.686, 0.57], [1.118, 7.939, 9.041], [5.307, 3.613, 0.344], [5.032, 4.597, 3.429], [8.643, 0.387, 9.589], [2.001, 9.665, 2.707], [5.608, 1.714, 2.638], [5.151, 5.607, 9.231], [1.866, 4.17, 0.462], [0.552, 10.251, 5.485], [0.665, 1.399, 2.835], [3.117, 9.06, 6.813], [1.072, 7.031, 0.994], [5.184, 9.73, 2.353], [9.454, 0.961, 4.804]], "B": [[7.642, 4.501, 9.955], [6.202, 7.891, 7.724]], "La": [[1.8, 5.276, 7.074], [4.312, 2.521, 8.375], [10.002, 2.81, 0.575], [3.472, 0.849, 4.954], [8.846, 2.937, 7.384], [3.777, 9.207, 10.269], [9.045, 8.011, 8.479], [8.47, 6.261, 1.439], [8.132, 8.907, 4.497], [2.936, 1.274, 0.637], [6.289, 5.066, 6.405], [6.5, 10.747, 7.268], [0.025, 9.874, 0.435], [2.826, 6.765, 3.618], [0.735, 0.394, 8.341], [10.056, 4.753, 4.543]], "N": [[3.594, 3.876, 10.824], [5.819, 8.925, 8.683], [8.862, 4.075, 2.294], [5.905, 10.064, 0.64], [6.32, 4.256, 10.039], [10.0, 0.974, 3.001], [0.232, 6.413, 8.524], [8.849, 11.055, 0.247], [1.427, 0.045, 1.872], [2.368, 2.105, 7.167], [3.323, 4.618, 4.1], [1.517, 2.161, 4.277], [10.84, 0.774, 6.022], [8.953, 4.671, 9.937], [4.793, 6.846, 10.585], [6.607, 8.148, 6.33], [2.299, 5.763, 1.333], [0.855, 8.189, 2.435], [7.98, 7.962, 10.755], [1.234, 2.922, 1.693], [6.51, 6.577, 8.364]], "O": [[0.56, 4.07, 10.371], [5.598, 6.075, 4.329], [7.392, 1.356, 2.566], [1.613, 8.063, 10.766], [0.784, 6.433, 4.834], [2.741, 8.127, 8.305], [5.064, 0.148, 3.26], [8.302, 9.555, 2.262], [5.851, 8.616, 3.55], [0.071, 3.753, 6.441], [3.891, 2.325, 2.703], [9.429, 6.909, 3.53], [8.095, 11.016, 5.309], [1.993, 10.134, 4.404], [4.383, 0.577, 9.877], [10.943, 9.182, 9.165], [5.634, 1.943, 0.793], [5.244, 4.899, 1.652], [8.556, 4.975, 6.321], [9.852, 1.633, 9.23], [4.206, 10.466, 6.644], [3.726, 7.852, 5.627], [10.507, 9.025, 4.966], [8.762, 2.628, 4.895], [4.163, 4.915, 7.928], [6.399, 2.807, 7.092], [6.991, 0.986, 9.416], [6.176, 3.237, 3.644], [8.605, 10.257, 8.317], [10.614, 6.372, 0.405], [1.767, 10.915, 10.275], [1.49, 9.783, 6.875], [3.548, 9.107, 2.046]]}}, "notes_on_the_results": {"known_limit": "Over the 6 cells of amorphous Al₅₈La₃₆B₆ oxynitride with 39% N, 4 of the 16 B atoms have only two neighbours. The learned potential's fast quench often leaves such atoms, so boron's coordination here, and the properties that depend on it, needn't be a real glass's. In the comparison with measurements, five of nine films with much La or Zr had a calculated κ of 1.6 to 1.8 times the measured one, though two of LaLuO₃ had a third too little. So a rise in κ that comes from adding either may not be real."}, "run_times": ["melt and quench on the learned potential PET-MAD-S 1.6 (with VASP's single points, to correct its pressure), 6 runs (97 to 99 atoms): 6,796 to 7,215 s each on 4 vCPUs (AMD EPYC).", "r²SCAN+rVV10 relaxation in VASP, 6 runs (97 to 99 atoms): 326 to 1,637 s each on 16 vCPUs (AMD EPYC, Intel Xeon).", "r²SCAN response to a field in VASP, 4 runs (97 atoms): 1,313 to 2,307 s each on 16 vCPUs (AMD EPYC, Intel Xeon).", "r²SCAN+rVV10 force constants in VASP, 4 runs (97 atoms): 756 to 905 s each on 16 vCPUs (AMD EPYC).", "r²SCAN+rVV10 elastic constants in VASP, 6 runs (97 to 99 atoms): 886 to 1,815 s each on 16 vCPUs (AMD EPYC).", "HSE06 levels in VASP, 4 runs (97 atoms): 156 to 326 s each on 16 vCPUs (AMD EPYC).", "r²SCAN optical spectrum in VASP, 4 runs (97 atoms): 703 to 1,294 s each on 16 vCPUs (AMD EPYC, Intel Xeon)."]}